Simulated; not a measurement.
{"formula": "Sr2MnSbO6", "space_group": "I4/m", "property": "magnetocrystalline anisotropy and orbital moments", "method": {"name": "r²SCAN with spin–orbit coupling, in the projected form, by second variation", "program": "dft", "known_error": "Our tests hardly cover such a crystal, and so don't give its error. r²SCAN has no unique form for spins that can tilt. On 60 random magnets with small cells, in the DFT code but with older PAW data and coarser k-meshes, the spin–orbit part in its multicollinear form, which we trust less, differed from the projected form's by a median of 21%, and had the other sign for 6. In the projected form, second variation came within 10% of self-consistent runs for 56 of the 58 of those that had both."}, "notes": ["The anisotropy field is 2K/M, the magnetic hardness is √(K/μ₀M²), and the bound on the energy product is for a coercivity as large as that field.", "None of the insulators with first-row d³ or high-spin d⁵ ions that we set against measurement had a measured anisotropy over 0.3 meV per magnetic atom. Where the calculated one was larger, PBE and r²SCAN have differed by as much as a factor of two or three.", "The anisotropy is for 0 K, and includes the dipolar energy. We haven't tested the orbital moments against measurements.", "An element's sites are numbered as they come in the structure.", "The remaining notes are on the crystal's structure and ground state.", "In our tests on oxides, the gap in r²SCAN with a U missed measured ones by 0.5 eV on average, and was about as often too wide as too narrow.", "r²SCAN+U can choose the wrong magnetic order, or give one to a crystal that really has none."], "caution": "Some of these results are doubtful; see the notes after them.", "structure": {"cell": {"a": 5.459, "c": 8.385}, "sites": [["Sr", "4d", 0, 0.5, 0.25], ["Mn", "2a", 0, 0, 0], ["Sb", "2b", 0, 0, 0.5], ["O", "4e", 0, 0, 0.2665], ["O", "8h", 0.1999, 0.2915, 0]], "relaxed_in": "r²SCAN+U (U = 1.7 eV on Mn)", "starting_structure": "a calculated one from the Materials Project"}, "values": {"anisotropy_constant_MJ_per_m3": 0.89, "anisotropy_energy_meV_per_magnetic_atom": 0.7, "easy_axis": "c", "direction_is_clear_of_the_known_error": null, "anisotropy_field_T": 6.0, "magnetic_hardness_parameter": 2.84, "bound_on_the_energy_product_kJ_per_m3": 28, "spin_magnetisation_T": 0.37, "orbital_moments_μB": {"spins along c": {"Mn": -0.025}, "spins along a": {"Mn": -0.004}}}, "ground_state": {"method": "r²SCAN+U", "program": "dft", "energy_above_hull_meV_per_atom": 0, "magnetic_order": "ferromagnetic"}, "notes_on_the_results": {"notes": ["These values may be far off, even in sign, since it is an insulator whose Mn has 4 of one spin's d orbitals, and none of the other's, over 80% full.", "Spin–orbit coupling is added to the collinear state by second variation. In r²SCAN the spin moments within atomic spheres are Mn 3.27, O1 0.03 μB. This calculation leaves out the U, so its moments and gap differ from the ground state's. Without spin–orbit coupling, and on a rough k-mesh, the gap is about 0.6 eV.", "The easy axis comes out as c. Spins at right angles to it, along a, cost 0.70 meV per magnetic atom more, so K = 0.89 MJ/m³.", "In meV per magnetic atom, the energy along a less that along c is made of +0.70 from spin–orbit coupling in second variation and +0.00 from the dipolar fields between the atoms (without a sample's shape). Half the change in each element's spin–orbit energy is Sr +0.00, Mn +0.70, Sb +0.02, O −0.02. That splits what two elements cause together equally between them, and would add up to the first part if second order were exact.", "Orbital moments are means over a site's atoms, projected on orthogonalised (Löwdin) atomic orbitals, in second variation, and positive where parallel to the atom's spin.", "The dipolar part is summed over the spin density of the run without spin–orbit coupling. It leaves out each atom's field on itself, taking an atom to be all the points that lie nearest to it. With touching spheres as the atoms, it would be +0.02 meV per magnetic atom, in place of +0.00.", "In its projected form, r²SCAN sees the spin density only along the direction that is being tested, so a tilt of the spins away from that direction has no exchange field.", "The finest k-mesh has 1,000 points, with a smearing of 0.05 eV. The directions are compared by their free energies at that smearing. The PAW data and the cutoff, of 594 eV, are the defaults of the DFT code.", "The remaining notes are on the crystal's structure and ground state.", "The gap depends on the magnetic order: on the k-points of the final runs in r²SCAN+U, an order with opposed spins at +8.4 meV per Mn has a gap about 0.5 eV wider than the given order's."]}, "run_times": {"this_property": ["r²SCAN single point (10 atoms, 5×5×5 k-mesh, spin-polarised): 27 s on 4 vCPUs (Intel Xeon).", "NumPy and SciPy, dipolar sum over the spin density: 10 s on 4 vCPUs (Intel Xeon).", "r²SCAN single point with force-theorem magnetic anisotropy, continued from the converged state (10 atoms, 5×5×5 k-mesh, 10×10×10 k-mesh for the non-self-consistent bands, spin-polarised): 3.1 min on 4 vCPUs (Intel Xeon).", "Together these used 15 vCPU-minutes."]}}